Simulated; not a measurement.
{"formula": "YZrSb", "space_group": "P4/nmm", "property": "electric field gradients and quadrupole couplings", "method": {"name": "r²SCAN+rVV10", "program": "dft", "known_error": "In our tests on 74 crystals, none a known magnet or with a U, 83 quadrupole couplings lay typically 10% from the measured ones, but small ones can be far off, and in four salts with nearly degenerate d orbitals Fe's Mössbauer splittings were mostly 1.6 to 3 times too large."}, "notes": ["The gradients are for atoms at rest. Vzz is the tensor's principal value of largest size. A coupling is the size of eQVzz/h, for the isotope's tabulated quadrupole moment Q (Stone, IAEA, INDC(NDS)-0833, 2021).", "Spin–orbit coupling is left out, which can move the gradients at and beside Sb. In our tests it moved some heavy elements' by next to nothing, and Bi's in Bi₂Se₃ by over half.", "The gradients are those of the magnetic state, whose order, uneven filling of the orbitals or slight distortion can give a site a gradient or an asymmetry that the structure's symmetry forbids. Where it makes a site's atoms differ, the largest is given. An NQR line leaves out the hyperfine field of that order, which would split it."], "caution": "Some of these results are doubtful; see the notes after them.", "structure": {"origin_choice": 2, "cell": {"a": 4.292, "c": 8.232}, "sites": [["Y", "2c", 0.25, 0.25, 0.3538], ["Zr", "2a", 0.75, 0.25, 0], ["Sb", "2c", 0.25, 0.25, 0.7382]], "relaxed_in": "r²SCAN+rVV10", "starting_structure": "a calculated one from the Open Quantum Materials Database"}, "values": {"sites": {"Y": {"Vzz_1e21_V_per_m2": -4.92, "asymmetry": 0.0}, "Zr": {"Vzz_1e21_V_per_m2": 2.26, "asymmetry": 0.0, "isotope": "91Zr", "quadrupole_coupling_size_MHz": 9.61, "highest_NQR_line_MHz": 2.88}, "Sb": {"Vzz_1e21_V_per_m2": -0.1, "asymmetry": 0.0, "Vzz_axis": "along c (towards a neighbouring Y)", "isotope": "121Sb", "quadrupole_coupling_size_MHz": 1.33, "highest_NQR_line_MHz": 0.398}}}, "ground_state": {"method": "r²SCAN+rVV10", "program": "dft", "energy_above_hull_meV_per_atom": 0, "magnetic_order": "ferromagnetic", "kind_of_order_is_decided_in_this_method": false}, "notes_on_the_results": {"notes": ["At Sb, a coarser mesh of k-points changes the gradient by 11%.", "By Löwdin's projections, Sb's p orbital along the axis of Vzz holds 1.30 electrons, and the two across it 1.28 each on average. These counts move charge from anions to cations, so they compare only between sites with like neighbours, and to about 0.03 electron. In our tests an imbalance of under 0.2 electron followed the gradient poorly.", "At Y and Zr, a coarser mesh of k-points may change the gradient by up to a quarter, or by 0.04 × 10²¹ V/m² where it is small.", "The remaining notes are on the crystal's structure and ground state.", "The magnetic order is undecided, since the lowest states are too close to rank with confidence. DFT often gives a metal weak moments that the real one lacks, so this one's may not be real."]}, "run_times": {"this_property": ["r²SCAN+rVV10 single point with electric field gradients, 2 runs (6 atoms, spin-polarised): 25 s (1,210 k-points) and 38 s (2,560 k-points) on 16 vCPUs (AMD EPYC).", "r²SCAN+rVV10 single point (6 atoms, 576 k-points, spin-polarised): 58 s on 4 vCPUs (AMD EPYC).", "Together these used 21 vCPU-minutes."]}}